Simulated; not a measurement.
{"formula": "K2Zn(H2P2O7)2·2H2O", "space_group": "P-1", "property": "point defect", "of": {"defect": "Mn on Zn's site"}, "method": {"name": "DD-RSH-CAM supercell at one k-point, with the atoms held where r²SCAN left them after a search in PBEsol, and corrected for its size", "program": "VASP 6.6.1, with our DFT code for the band gap and the permittivities, and pydefect 0.10.1 for the correction", "known_error": "Only four levels of V to Ni in semiconductors were checked, which were 0.5 eV from measured ones on average and up to 1.2."}, "notes": ["Charges from +3 to −1 were calculated, in a supercell of 93 atoms whose images lie 9.6 Å apart. There, at one mean-value k-point, away from Γ, VASP relaxed 31 defect structures with PBEsol, and then, with r²SCAN, the best at each charge that the defect held. A relaxation stops, often at its first step in the second functional, once it is predicted to gain under 4 meV more in the first or 8 meV in the second, and that gain is counted. One that runs out of steps may have up to 50 meV left. The size correction (after Kumagai and Oba) uses a static permittivity of 5.1 to 6.6 by axis.", "Only the nearest neighbours are listed, so longer bonds may be left out.", "The remaining notes are on the crystal's structure and ground state.", "The gap in r²SCAN is typically 20 to 30% too narrow, by our tests."], "caution": "Some of these results are doubtful; see the notes after them.", "structure": {"cell": {"a": 6.835, "b": 7.364, "c": 7.549, "alpha": 80.39, "beta": 72.46, "gamma": 82.96}, "sites": [["K", "2i", 0.3898, 0.7611, 0.2008], ["Zn", "1a", 0, 0, 0], ["H", "2i", 0.113, 0.3133, 0.7837], ["H", "2i", 0.1278, 0.1747, 0.642], ["H", "2i", 0.2508, 0.4529, 0.0315], ["H", "2i", 0.4477, 0.2259, 0.4266], ["P", "2i", 0.179, 0.2232, 0.2539], ["P", "2i", 0.2502, 0.6873, 0.7409], ["O", "2i", 0.0487, 0.2084, 0.7657], ["O", "2i", 0.0626, 0.7345, 0.6484], ["O", "2i", 0.2079, 0.1046, 0.1027], ["O", "2i", 0.2432, 0.8242, 0.8697], ["O", "2i", 0.2417, 0.488, 0.8317], ["O", "2i", 0.2661, 0.1433, 0.413], ["O", "2i", 0.2671, 0.4153, 0.1639], ["O", "2i", 0.4343, 0.7099, 0.5591]], "relaxed_in": "r²SCAN", "starting_structure": "a measured one from the Crystallography Open Database"}, "values": {"host_band_gap_eV": 10.39, "stable_charges": [3, 2, 1, 0], "transition_levels": [{"charges": "+3/+2", "above_valence_band_eV": 0.99, "below_conduction_band_eV": 9.4}, {"charges": "+2/+1", "above_valence_band_eV": 1.53, "below_conduction_band_eV": 8.86}, {"charges": "+1/0", "above_valence_band_eV": 3.95, "below_conduction_band_eV": 6.44}]}, "ground_state": {"method": "r²SCAN", "program": "our DFT code", "energy_above_hull_meV_per_atom": 0, "magnetic_order": "none"}, "notes_on_the_results": {"notes": ["VASP then ran DD-RSH-CAM on five of the defect's structures and on the perfect cell, with the atoms held. Those are the states that were stable in r²SCAN or might become so, with any other spin that lay lowest in PBEsol but that neither of the two could hold, and the hybrid hasn't tested any other charge. The valence-band top is the perfect cell's highest level, moved by r²SCAN's step from its k-point to the true top, and the gap of 10.4 eV is DD-RSH-CAM's by our DFT code. DD-RSH-CAM's share of exact exchange falls from 100% at short range to 43% at long range, which is the inverse of the crystal's electronic permittivity, and is half way between at 0.3 Å.", "As the Fermi level rises through the gap, the defect's charge goes from +3 to +2, then +1, then 0. (+3/+2) lies 0.99 eV above the valence-band top and 9.40 eV below the conduction-band bottom. (+2/+1) lies 1.53 eV above the valence-band top and 8.86 eV below the conduction-band bottom. (+1/0) lies 3.95 eV above the valence-band top and 6.44 eV below the conduction-band bottom. No negative state was found to be stable in the gap.", "Counting from the valence-band top, the study from r²SCAN's energies, in HSE06's gap of 7.1 eV, has (+2/+1) at 1.62 eV; (+1/0) at 2.76 eV. That puts (+2/+1) 5.51 eV and (+1/0) 4.38 eV below HSE06's conduction-band bottom.", "At a charge of +3, with four unpaired electrons and 71% of the atoms' spin on one Mn, it has 6 O at 1.86 to 1.95 Å, where Zn had 6 O at 2.08 to 2.11 Å. At a charge of +2, with three unpaired electrons and 92% of the atoms' spin on one Mn, it has 6 O at 1.88 to 1.94 Å, where Zn had 6 O at 2.08 to 2.11 Å. At a charge of +1, with four unpaired electrons and 97% of the atoms' spin on one Mn, it has 6 O at 1.90 to 2.10 Å, where Zn had 6 O at 2.08 to 2.11 Å. At a charge of 0, with five unpaired electrons and 97% of the atoms' spin on one Mn, it has 6 O at 2.14 to 2.21 Å, where Zn had 6 O at 2.08 to 2.11 Å.", "At a charge of +3, DD-RSH-CAM leaves a force of 7.9 eV/Å, net of any in the perfect cell, on an atom, so that state might gain up to some tenths of an eV by relaxing.", "At a charge of +3 and −1 at least one starting structure didn't settle, or rearranged the whole cell, and is left out. Where Mn has a partly filled d or f shell, its levels are less sure, since its structures and spins come from semilocal functionals, and a hybrid too can misplace such a shell.", "In the study in r²SCAN, the last hole at a charge of +3 is bound hardly more deeply, if at all, than one that traps itself in the perfect crystal, which gains 1.34 eV with its self-interaction avoided. So it may belong or pass to the host, and that charge may not be stable. In our tests on nine oxides of Zn, Cd or main-group metals, DD-RSH-CAM's gap was always wider than the measured one, by 0.7 eV on average. So this gap may be too wide, and levels may lie nearer one edge or both than is given."]}, "run_times": {"this_property": ["Our DFT code, r²SCAN DFPT permittivity and Born charges with their ground state (31 atoms, 36 k-points, further k-points of its own for the field's response): 23 s on 16 vCPUs (AMD EPYC).", "Our DFT code, RPA@r²SCAN dielectric matrix at one q-point with its ground state (31 atoms, 2 k-points, 1,486 empty bands, 150 eV screening cutoff): 43 s on 16 vCPUs (AMD EPYC).", "Our DFT code, DD-RSH-CAM single point (31 atoms, 3×3×3 k-mesh): 2.7 min on 16 vCPUs (AMD EPYC).", "Our DFT code, DD-RSH-CAM's screened stand-in single point with band energies (31 atoms, 3×3×3 k-mesh, bands at 1 k-point): 2.8 min on 16 vCPUs (AMD EPYC).", "Our DFT code, r²SCAN single point (31 atoms, 36 k-points): 9 s on 16 vCPUs (AMD EPYC).", "Our DFT code, HSE06 single point with band energies (31 atoms, 3×3×3 k-mesh, bands at 1 k-point): 2.9 min on 16 vCPUs (AMD EPYC).", "Our DFT code, r²SCAN single point with band energies (31 atoms, 60 k-points, bands at 4 k-points): 11 s on 16 vCPUs (AMD EPYC).", "Our DFT code, r²SCAN DFPT Γ-point phonons, permittivity and Born charges with their ground state (31 atoms, 36 k-points, further k-points of its own for the field's response): 97 s on 16 vCPUs (AMD EPYC).", "pydefect, finite-size charge corrections, 32 runs: 2 to 4 s each on 4 vCPUs, summing to 82 s.", "Its runs, timed or not, include those on the perfect crystal, and the semilocal search for the defect's structures."]}}